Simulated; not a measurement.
{"fragment": "CH3C(CH3)NH", "formula": "C3H7N", "face": "ε-TaN(10-11)", "about": "Part of a network of reactions for the thermal atomic layer deposition of TaN on itself. The slab was cut from the crystal at rev-vdW-DF2's lattice (a = 5.210, c = 2.913 Å), and is 9.2 Å thick, with its lowest 58% of atoms held and N outermost. In rev-vdW-DF2 it had the lowest surface energy of 12 endings with the film's own formula, of 4 low-index faces that aren't polar, each in its smallest cell. In rev-vdW-DF2's tests of this slab with Cl, CO and an adatom, a finer k-mesh than the energies' moved an energy of adsorption by up to 0.02 eV (0.7%), a wider cell (where the site was the same) by 0.006 eV (0.3%), and more held layers by 0.03 eV (1.1%), where the percentages are of those energies' mean size. Vibrations are taken on a rigid slab, so by the reduced mass the stretch of a bond to one of its N, other than H's, can be a quarter or more too low. The film is taken to be this form of the crystal, though it may grow in another, or be amorphous.", "method": "Plane-wave PAW DFT. rev-vdW-DF2 made the structures and vibrations, from starts that learned potentials proposed, and r²SCAN+rVV10, optB88-vdW and RPBE are single points on those structures. optB88-vdW is close kin to rev-vdW-DF2, so their agreement shows little, and RPBE has no dispersion, so it binds large fragments too weakly. A star marks what is adsorbed. Each fragment is alone in its cell on a clean face, where a film that grows is crowded and rough. Energies are electronic, with no zero-point energy unless they say so. The slab is Ta48N48, with its lowest 56 atoms held, in a cell of 1.12 nm² by 27.5 Å, with a dipole correction. Its k-mesh is 2×2 shifted for structures and 3×3 shifted for energies, which are extrapolated from a Gaussian smearing of 0.2 eV. Each energy had a search for lower electronic states. rev-vdW-DF2's also tested for a magnet, and the other methods have spin only where it found one. Free molecules and solids were relaxed in rev-vdW-DF2 too, in cells and meshes of their own, and each method has one cutoff for them and the slab. Atoms count as bonded within 1.22 times the sum of their covalent radii plus 0.1 Å, and hollows of different stacking aren't told apart. Wavenumbers are with the slab held still, so by the reduced mass the stretch of a bond to one of its atoms is too low, by up to about half where that atom is much the lighter.", "search": "The learned potential PET-MAD relaxed 112 starts, which were made by docking it at random sites. It then tried 64 changes to the lowest. Another learned potential relaxed 144 more starts. DFT relaxed 5 of the proposed structures.", "known_errors": ["Against 9 binding energies of H, O and small molecules on Ru, Rh and Ir, derived from measurements, the mean absolute error was 0.33 eV (29% of the mean size) in rev-vdW-DF2, 0.49 (43%) in r²SCAN+rVV10, 0.33 (29%) in optB88-vdW and 0.29 (25%) in RPBE. In rev-vdW-DF2, all of them were too strong. RPBE's error is mostly that of NH₃ and two alkanes, which it binds too weakly or not at all. In rev-vdW-DF2, 7 differences between them of over 0.2 eV (0.61 on average) were 25% off, and 100% had the right sign. So rev-vdW-DF2 missed our pass mark (0.2 eV and 25%, with differences under 50% off and 85% right in sign). Trends between faces are barely tested. No measured case had a halogen, a precursor or a large ligand, or was on Mo or a compound.", "A random 75 early fragments were searched again, about three times as hard and from another seed. In rev-vdW-DF2 that found a state over 0.1 eV lower (3% of a mean formation energy) in 6 of them, by at most 0.8 eV. The larger ones among them had had about 50 to 65 starts on PET-MAD, where later ones have 112."], "adsorption_energy_eV": {"reaction": "CH3C(CH3)NH(g) → CH3C(CH3)NH*", "rev-vdW-DF2": -2.99, "r²SCAN+rVV10": -3.31, "optB88-vdW": -3.0, "RPBE": -1.56, "range": "1.75 eV, 64% of their mean size (0.32 eV without RPBE)", "signs": "agree"}, "formation_energy_eV": {"reaction": "3 CH4(g) + NH3(g) → CH3C(CH3)NH* + 4 H2(g)", "rev-vdW-DF2": 0.14, "r²SCAN+rVV10": 0.21, "optB88-vdW": 0.08, "RPBE": 1.92, "range": "1.84 eV, 313% of their mean size (0.13 eV without RPBE)", "signs": "agree"}, "desorption": {"about": "Whole, by detailed balance with an ideal gas, assuming that every collision sticks with no barrier, on 15 sites a nm². It may react sooner. The adsorbate's atoms vibrate harmonically on a rigid slab, with imaginary modes and those under 50 cm⁻¹ raised to that, which understates the entropy of what is loosely bound.", "°C": [200, 300, 400], "rev-vdW-DF2_zero_point_change_on_adsorbing_eV": 0.01, "free_energy_of_adsorption_at_10_Pa_eV": {"rev-vdW-DF2": [-1.58, -1.29, -1.0], "r²SCAN+rVV10": [-1.9, -1.61, -1.32], "optB88-vdW": [-1.59, -1.3, -1.01], "RPBE": [-0.16, 0.14, 0.43]}, "log10_rate_constant_per_s": {"rev-vdW-DF2": [-12.8, -7.3, -3.5], "r²SCAN+rVV10": [-16.2, -10.2, -5.9], "optB88-vdW": [-13.0, -7.4, -3.6], "RPBE": [2.4, 5.2, 7.2], "range": [18.6, 15.4, 13.1], "range_without_RPBE": [3.4, 2.9, 2.4]}}, "in_rev-vdW-DF2": {"bonded": "C to 1 Ta; H to 1 Ta; C to 2 Ta; N to 2 Ta", "bonds_to_the_slab_Å": {"C1–Ta(s)": [2.62], "H2–Ta(s)": [2.16], "C5–Ta(s)": [2.4, 2.52], "N10–Ta(s)": [2.14, 2.17]}, "own_bonds_Å": {"C1–C5": 1.54, "C5–C6": 1.53, "C5–N10": 1.47}, "bader_charge_e": -0.96, "bader_charges_e": {"C1": -0.05, "C5": -0.05, "C6": 0.01, "N10": -1.21}, "work_function_eV": {"clean": 4.28, "with_it": 3.71}, "d_band_centre_of_the_bonded_atoms_when_clean_eV": 0.94, "largest_move_of_a_slab_atom_Å": 0.14, "wavenumbers_cm-1": "88 133 162 189 256 298 321 370 447 527 589 737 787 890 935 961 1021 1071 1141 1222 1332 1350 1371 1396 1420 1506 2648 2869 2903 2915 2990 3020 3281", "poses_and_their_eV_above_it_on_the_structures_mesh": [["C to 1 Ta; H to 1 Ta; C to 2 Ta; N to 2 Ta", 0.0], ["C to 1 Ta (×2); N to 2 Ta", 0.54], ["N to 1 Ta", 0.77]], "structure_Å": "C1 0.00 0.00 1.91; H2 0.27 1.00 1.46; H3 -1.07 0.09 2.14; H4 0.60 -0.02 2.84; C5 0.26 -1.27 1.08; C6 -0.11 -2.47 1.96; H7 0.17 -3.44 1.51; H8 0.45 -2.41 2.92; H9 -1.18 -2.50 2.20; N10 1.66 -1.27 0.62; H11 2.35 -1.11 1.36; Ta(s) 0.94 0.40 -0.50; Ta(s) -1.15 -2.17 -0.80; Ta(s) 2.29 -2.26 -1.21"}, "run_times": ["a search for a fragment's poses with the learned potential PET-MAD (107 atoms): 1,106 s on 16 vCPUs (Intel Xeon).", "relaxations with a learned potential, and not DFT (107 atoms): 14 s on one shared H100.", "rev-vdW-DF2 relaxation of a slab, 6 runs (96 to 107 atoms): 72 to 614 s each on 16 vCPUs (AMD EPYC).", "rev-vdW-DF2 single point on a slab, with a search for lower electronic states, 3 runs (96 to 107 atoms): 88 to 770 s each on 16 vCPUs (AMD EPYC, Intel Xeon).", "r²SCAN+rVV10 single point on a slab, with a search for lower electronic states, 2 runs (96 to 107 atoms): 280 to 645 s each on 16 vCPUs (AMD EPYC, Intel Xeon).", "optB88-vdW single point on a slab, with a search for lower electronic states, 2 runs (96 to 107 atoms): 127 to 390 s each on 16 vCPUs (Intel Xeon).", "RPBE single point on a slab, with a search for lower electronic states, 2 runs (96 to 107 atoms): 103 to 156 s each on 16 vCPUs (Intel Xeon).", "rev-vdW-DF2 force constants of an adsorbate by finite differences in the DFT code, 2 runs (107 atoms): 1,096 to 2,692 s each on 16 vCPUs (AMD EPYC, Intel Xeon)."]}